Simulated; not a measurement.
{"formula": "InGaWO6", "space_group": "P-31c", "property": "orbital make-up of the electronic states", "method": {"name": "r²SCAN, with Löwdin's projections of the states", "program": "our DFT code", "known_error": "In our tests on 61 crystals, our DFT code and VASP agreed within 0.05 eV on a centre and 1 point on a share nine times in ten, but another choice of orbitals often changes a share by 10 to 60% of itself, and typically moves a centre by 0.1 eV, or by 0.3 for an early metal's d and 0.7 for a metal's p."}, "notes": ["Our DFT code projects the states on free atoms' orbitals, made orthogonal by Löwdin's method, and our own script averages over energy, so counts and shares are approximate.", "A shell's centre is the mean energy of the middle 80% of its filled states, over all its element's atoms, and its marks are the means around their 10% and 90% points. Its count includes its share of the bonds, so a formally empty shell has one too.", "What a shell has below the lowest energy that is counted, as in the 2s bands of N, O and F, is left out, so its count can be short.", "Energies are from the valence-band top, and states are counted down to −12 eV, or −17 for In 5s and Ga 4s. A shell may have gaps between its marks, so its centre is a mean and needn't be a level. Weight in a distant band can pull a mark far out, and the centre too.", "The shares of the highest filled and the lowest empty state are means over any states that are degenerate with them. Those within 0.3 eV can differ, since a flatter band nearby can outweigh that state.", "The rest of the states lies in shells that aren't named, such as most elements' outer s, or in no orbital, as between the atoms. Most metals' empty p shells aren't projected on, so their neighbours' counts and shares take in part of that weight.", "These states are calculated without spin–orbit coupling, which would split In 5p and W 5d.", "The remaining notes are on the crystal's structure and ground state.", "In a wide-gap oxide of Ti, V, Nb, Ta, Mo or W, the gap in r²SCAN is typically 0 to 15% below the measured edge of absorption, by our tests."], "structure": {"cell": {"a": 5.064, "c": 9.211}, "sites": [["In", "2b", 0, 0, 0], ["Ga", "2c", "1/3", "2/3", 0.25], ["W", "2d", "2/3", "1/3", 0.25], ["O", "12i", 0.0084, 0.3593, 0.6356]], "relaxed_in": "r²SCAN", "starting_structure": "a calculated one from the Alexandria database"}, "values": {"filled_shells": {"In 5s": {"electrons_per_atom": 0.5, "centre_eV": -5.01, "lower_mark_eV": -6.4, "upper_mark_eV": -2.3}, "In 5p": {"electrons_per_atom": 0.7, "centre_eV": -3.43, "lower_mark_eV": -5.3, "upper_mark_eV": -1.4}, "Ga 4s": {"electrons_per_atom": 0.5, "centre_eV": -5.52, "lower_mark_eV": -6.5, "upper_mark_eV": -2.4}, "Ga 4p": {"electrons_per_atom": 0.7, "centre_eV": -3.64, "lower_mark_eV": -5.3, "upper_mark_eV": -1.4}, "W 5d": {"electrons_per_atom": 3.0, "centre_eV": -4.11, "lower_mark_eV": -5.9, "upper_mark_eV": -1.8}, "O 2p": {"electrons_per_atom": 4.9, "centre_eV": -2.22, "lower_mark_eV": -5.1, "upper_mark_eV": -0.3}}, "shares_within_0.3_eV_of_the_valence_band_top_percent": {"O 2p": 97, "W 5d": 1, "the rest": 2}, "shares_within_0.3_eV_of_the_conduction_band_bottom_percent": {"W 5d": 60, "O 2p": 19, "In 5s": 9, "Ga 4s": 4, "In 5p": 3, "Ga 4p": 1, "the rest": 4}, "shares_of_the_highest_filled_state_percent": {"O 2p": 98, "the rest": 1}, "shares_of_the_lowest_empty_state_percent": {"W 5d": 55, "In 5s": 19, "O 2p": 18, "In 5p": 3, "Ga 4p": 1, "the rest": 5}}, "ground_state": {"method": "r²SCAN", "program": "our DFT code", "energy_above_hull_meV_per_atom": 42, "magnetic_order": "none"}, "run_times": {"this_property": ["Our DFT code, r²SCAN single point with density of states (18 atoms, 108 k-points, 1,014-point k-mesh for the density of states): 16 s on 16 vCPUs (AMD EPYC)."]}}